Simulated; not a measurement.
{"formula": "Ga2V4O9", "space_group": "C2/c", "property": "electric field gradients and quadrupole couplings", "method": {"name": "r²SCAN+U (U = 1 eV on V)", "program": "dft", "known_error": "In our tests on 74 crystals, none a known magnet or with a U, 83 quadrupole couplings lay typically 10% from the measured ones, but small ones can be far off, and in four salts with nearly degenerate d orbitals Fe's Mössbauer splittings were mostly 1.6 to 3 times too large."}, "notes": ["The gradients are for atoms at rest. Vzz is the tensor's principal value of largest size. A coupling is the size of eQVzz/h, for the isotope's tabulated quadrupole moment Q (Stone, IAEA, INDC(NDS)-0833, 2021). A site's number counts its element's sites in the structure's order.", "The gradients are those of the magnetic state, whose order, uneven filling of the orbitals or slight distortion can give a site a gradient or an asymmetry that the structure's symmetry forbids. Where it makes a site's atoms differ, the largest is given. An NQR line leaves out the hyperfine field of that order, which would split it.", "The remaining notes are on the crystal's structure and ground state.", "In our tests on oxides, the gap in r²SCAN with a U missed measured ones by 0.5 eV on average, and was about as often too wide as too narrow.", "r²SCAN+U can choose the wrong magnetic order, or give one to a crystal that really has none.", "With a U, an order of the d orbitals can distort a crystal far more than it really does."], "caution": "Some of these results are doubtful; see the notes after them.", "values": {"sites": {"Ga": {"Vzz_1e21_V_per_m2": 2.32, "asymmetry": 0.48, "Vzz_axis": "at 79° to its shortest bond (to O)", "isotope": "69Ga", "quadrupole_coupling_size_MHz": 9.57, "highest_NQR_line_MHz": 4.97}, "V1": {"Vzz_1e21_V_per_m2": -7.88, "asymmetry": 0.55, "isotope": "51V", "quadrupole_coupling_size_MHz": 9.91, "highest_NQR_line_MHz": 2.06}, "V2": {"Vzz_1e21_V_per_m2": 7.32, "asymmetry": 0.67, "isotope": "51V", "quadrupole_coupling_size_MHz": 9.2, "highest_NQR_line_MHz": 1.88}, "O1": {"Vzz_1e21_V_per_m2": -3.98, "asymmetry": 0.46, "isotope": "17O", "quadrupole_coupling_size_MHz": 2.46, "highest_NQR_line_MHz": 0.711}, "O2": {"Vzz_1e21_V_per_m2": 3.96, "asymmetry": 0.94, "isotope": "17O", "quadrupole_coupling_size_MHz": 2.45, "highest_NQR_line_MHz": 0.655}, "O3": {"Vzz_1e21_V_per_m2": -2.77, "asymmetry": 0.86, "isotope": "17O", "quadrupole_coupling_size_MHz": 1.71, "highest_NQR_line_MHz": 0.464}, "O4": {"Vzz_1e21_V_per_m2": -4.51, "asymmetry": 0.68, "isotope": "17O", "quadrupole_coupling_size_MHz": 2.79, "highest_NQR_line_MHz": 0.779}, "O5": {"Vzz_1e21_V_per_m2": -4.34, "asymmetry": 0.76, "isotope": "17O", "quadrupole_coupling_size_MHz": 2.69, "highest_NQR_line_MHz": 0.74}}}, "structure": {"cell": {"a": 8.75, "b": 5.021, "c": 13.68, "beta": 90.66}, "sites": [["Ga", "8f", 0.0005, 0.0048, 0.1468], ["V", "8f", 0.1652, 0.4918, 0.8135], ["V", "8f", 0.1646, 0.4995, 0.517], ["O", "4e", 0, 0.3004, 0.25], ["O", "8f", 0.0105, 0.3384, 0.9156], ["O", "8f", 0.1514, 0.1473, 0.7529], ["O", "8f", 0.1656, 0.2014, 0.4157], ["O", "8f", 0.179, 0.1506, 0.0842]], "relaxed_in": "r²SCAN+U (U = 1 eV on V)", "starting_structure": "a calculated one from the Alexandria database"}, "ground_state": {"method": "r²SCAN+U", "program": "dft", "energy_above_hull_meV_per_atom": 34, "magnetic_order": "antiferromagnetic"}, "notes_on_the_results": {"notes": ["By Löwdin's projections, Ga's p orbital along the axis of Vzz holds 0.43 electrons, and the two across it 0.45 each on average. These counts move charge from anions to cations, so they compare only between sites with like neighbours, and to about 0.03 electron. In our tests an imbalance of under 0.2 electron followed the gradient poorly.", "Where the asymmetry is near 1, Vzz's sign and axis say little.", "The remaining notes are on the crystal's structure and ground state.", "The crystal's relaxation began in space group P-3c1 with 30 atoms in the primitive cell, and didn't keep that symmetry.", "Against the structure on which the magnetic orders were first compared, the lowest one's relaxation shifts atoms by up to 0.05 Å.", "The electrons with a U may settle in several states, and this is the lowest that a search found in this cell."]}, "run_times": {"this_property": ["r²SCAN+U single point with electric field gradients (60 atoms, 72 k-points, spin-polarised): 97 s on 16 vCPUs (AMD EPYC).", "r²SCAN+U single point (60 atoms, 72 k-points, spin-polarised): 2.3 min on 16 vCPUs (AMD EPYC).", "Together these used 63 vCPU-minutes."]}}